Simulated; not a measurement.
{"formula": "BeAl2SiN4", "space_group": "I-42m", "property": "point defect", "of": {"defect": "O on N's site"}, "method": {"name": "r²SCAN supercell at one k-point, searched from several starting structures in PBEsol, relaxed in VASP, given its energies by single points in our DFT code, corrected for its size, and set against HSE06's band edges", "program": "VASP 6.6.1 for the supercells' structures, with our DFT code for their energies, our DFT code for the band edges and the permittivity, and pydefect 0.10.1 for the correction", "known_error": "Twenty donors' levels were 0.15 eV from measured ones on average, but the seven deeper than 0.1 eV were 0.4 off and the worst 1.4; formation energies were 0.5 eV off for Schottky and Frenkel pairs, nearly all in halides, and a like calculation of neutral oxygen vacancies was 0.8 eV off. All those tests but the oxygen vacancies' had VASP's energies for the supercells, and not our DFT code's. The cells weren't relaxed again in our DFT code, which would usually change the energies only slightly."}, "notes": ["Charges from +1 to −1 were calculated, in a supercell of 96 atoms whose images lie 9.9 Å apart. There, at one mean-value k-point, away from Γ, VASP relaxed nine defect structures with PBEsol, and then, with r²SCAN, the best at each charge that the defect held. A relaxation stops, often at its first step in the second functional, once it is predicted to gain under 4 meV more in the first or 8 meV in the second, and that gain is counted. One that runs out of steps may have up to 50 meV left. The size correction (after Kumagai and Oba) uses a static permittivity of 8.1 to 8.8 by axis.", "Aligned by the mean electrostatic potential, HSE06's valence-band top lies 0.69 eV below r²SCAN's, and its conduction-band bottom 0.03 eV below r²SCAN's, whose gap is 4.03 eV with the supercell's settings. Unless it is said below, a deep level stays put while those edges move, so its depth changes by that edge's shift.", "The remaining notes are on the crystal's structure and ground state.", "The gap in r²SCAN is typically 20 to 30% too narrow, by our tests."], "caution": "Some of these results are doubtful; see the notes after them.", "structure": {"cell": {"a": 4.22, "c": 8.446}, "sites": [["Be", "2a", 0, 0, 0], ["Al", "4d", 0, 0.5, 0.25], ["Si", "2b", 0, 0, 0.5], ["N", "8i", 0.2435, 0.2435, 0.3831]], "relaxed_in": "r²SCAN", "starting_structure": "a calculated one from the Alexandria database"}, "values": {"host_band_gap_eV": 4.69, "stable_charges": [1, 0], "transition_levels": [{"charges": "+1/0", "above_valence_band_eV": 4.62, "below_conduction_band_eV": 0.07, "kind": "shallow donor"}], "formation_energy_with_fermi_level_at_valence_band_top_eV": {"+1": -2.54, "0": 2.08, "-1": 7.39}, "formation_energy_with_fermi_level_in_mid_gap_eV": -0.19, "growth_for_these_energies": {"favours_the_defect": "most", "chemical_potentials_from_elements_at_0_K_eV": {"O": -4.87, "N": -2.25}, "in_equilibrium_with": ["the phases into which the crystal would decompose, in its place", "elemental Si", "solid AlN from the Materials Project", "solid BeSiN₂ from the Materials Project", "solid BeAl₂O₄ from the Materials Project"]}}, "ground_state": {"method": "r²SCAN", "program": "our DFT code", "energy_above_hull_meV_per_atom": 50, "magnetic_order": "none"}, "notes_on_the_results": {"notes": ["The formation energies and levels are from single points in our DFT code with r²SCAN, at the same k-point, on the structures that VASP relaxed: the perfect cell's and the defect's at charges of +1 and −1. The elements' energies are our DFT code's too, as the chemical potentials are. The structures, the spins, the orbitals that decide which states count and the band masses are VASP's. So are r²SCAN's own gap and band edges above.", "The level (+1/0) is shallow: no deeper state of its electron was found by a search that began in PBEsol, and a hydrogen-like model with a calculated band mass of 0.38 free-electron masses binds it by roughly 0.07 eV. No negative state was found to be stable in the gap (though the crossing (+1/−1) lies only 0.27 eV inside the conduction band).", "At a charge of +1, it has 1 Si at 1.78 Å and 2 Al at 1.88 Å, where N had 1 Si at 1.76 Å, 1 Be at 1.82 Å and 2 Al at 1.87 Å (of which 1 Be is now 2.21 Å away).", "At a charge of −1 it or the atoms near it can rearrange, but the best such structure that was found misses being stable by 0.62 eV where it comes nearest: it has 1 Be at 1.75 Å and 2 Al at 1.79 Å, where N had 1 Si at 1.76 Å, 1 Be at 1.82 Å and 2 Al at 1.87 Å (of which 1 Si is now 2.74 Å away), and lies 0.3 Å off the site.", "These energies put the crystal 50 meV per atom above its competing phases of other formulas, so it is taken as level with them, which narrows the chemical potentials' range or fixes them.", "N₂ and O₂ are taken as no richer than at 1000 K and 1 bar, and all else is at 0 K. With the Fermi level less than 2.54 eV above the valence-band top its energy is below zero, so it would form until it had pushed the Fermi level back. No growth is in equilibrium with so unstable a crystal. Its own atoms' chemical potentials are on average 0.05 eV higher than those that are used, and one element's may be many times that, which would shift the formation energies, but not the levels.", "Only the nearest neighbours are listed, so longer bonds may be left out. HSE06 often makes so wide a gap too narrow, by a few tenths of an eV or, in the widest, by over 2 eV, so levels may lie further from one edge or both than is given, and one just inside the true gap may be missed. The edges' error also passes into the formation energies of charged states, and of those with a shallow or localised carrier."]}, "run_times": {"this_property": ["Our DFT code, r²SCAN single point, 4 runs: from 5 s (8 atoms, 128 k-points) to 62 s (96 atoms, 1 k-point, charged cell) on 4 vCPUs (Intel Xeon), summing to 2.7 min.", "Our DFT code, HSE06 single point with band energies (8 atoms, 75 k-points, bands at 1 k-point): 6 s on 16 vCPUs (Intel Xeon Platinum 8488C).", "Our DFT code, r²SCAN single point with band energies (8 atoms, 245 k-points, bands at 4 k-points): 7 s on 4 vCPUs (Intel Xeon Platinum 8259CL).", "Our DFT code, r²SCAN DFPT Γ-point phonons, permittivity and Born charges with their ground state (8 atoms, 128 k-points, further k-points of its own for the field's response): 20 s on 4 vCPUs (Intel Xeon Platinum 8124M).", "pydefect, finite-size charge corrections, 8 runs: 2 to 3 s each on 4 vCPUs (AMD EPYC), summing to 18 s.", "Its runs, timed or not, include those on the perfect crystal, and any on an element, but not those behind its hull of competing phases."]}}